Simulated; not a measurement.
{"formula": "Ba4Cu3Ge20", "space_group": "Pm-3n", "property": "sound speeds, the Debye temperature, and rough estimates of the thermal conductivity", "method": {"name": "Christoffel's equation for sound, starting from the crystal as relaxed in PBE+D3", "program": "dft", "run_in": "PBE+D3", "by_quantity": ["Debye temperature, longitudinal speed of sound, transverse speed of sound: PBE+D3, from the elastic constants"], "in_general": "The elastic constants, from strained cells in the ground state's own method, give the speeds and the Debye temperature. Cahill's model gives the conductivity of a glass, and Slack's formula a rough one for the crystal, with no scattering calculated and the anharmonicity guessed from Poisson's ratio. In our test on 51 measured crystals, with r²SCAN's elastic constants, Slack's was typically off by a factor of 2.6, either way. The ground state's own program gives the stresses. Our own scripts fit the elastic constants to them, and apply the published formulas."}, "caution": "Some of these results are doubtful; see the notes after them.", "structure": {"cell": {"a": 10.667}, "sites": [["Ba", "2a", 0, 0, 0], ["Ba", "6c", 0.25, 0, 0.5], ["Cu", "6d", 0.25, 0.5, 0], ["Ge", "16i", 0.183, 0.183, 0.183], ["Ge", "24k", 0, 0.1193, 0.3176]], "relaxed_in": "PBE+D3", "starting_structure": "a measured one from the Crystallography Open Database"}, "values": {"longitudinal_sound_speed_of_a_polycrystal_in_km/s": 4.06, "shear_sound_speed_of_a_polycrystal_in_km/s": 2.14, "Debye_mean_of_the_sound_speeds_in_km/s": 2.38, "highest_sound_speed_in_any_direction_in_km/s": 4.25, "lowest_sound_speed_in_any_direction_in_km/s": 1.8, "acoustic_impedance_of_a_polycrystal_in_MRayl": 24.3, "Debye_temperature_from_the_elastic_constants_in_K": 251, "least_lattice_thermal_conductivity_at_300_K_by_Cahill's_model_in_W/(m_K)": 0.55, "lattice_thermal_conductivity_at_300_K_by_Slack's_formula_in_W/(m_K)": null}, "notes_on_the_results": {"notes": ["Sound, from the elastic constants by the DFT code's PBE+D3: in a polycrystal 4.06 km/s lengthwise and 2.14 in shear, from a bulk modulus of 62.2 GPa, a shear modulus of 27.4 GPa and a density of 6.00 g/cm³. Its acoustic impedance is 24.3 MRayl.", "The three waves' speeds in km/s are 3.83, 2.40 and 2.40 along a. Over all directions they range from 1.80 to 4.25.", "Debye temperature: 251 K, from a mean speed of 2.38 km/s, which is over the single crystal's directions and weights the slowest waves most.", "Cahill's model gives 0.55 W/(m K) at 300 K for the conductivity that its lattice would have as a glass, which is roughly the least that it could have.", "In PBE+D3 it is a metal, whose electrons carry and scatter heat, so Slack's estimate is left out.", "A strain moves atoms by up to 0.10 Å, so a constant may depend on the strain's size."]}, "run_times": {"this_calculation": ["PBE+D3 relaxation in a fixed cell for the elastic constants, 7 runs (54 atoms, 7×7×7 k-mesh): from 1.9 min (3 steps) to 98 min (7 steps) on 16 vCPUs, summing to 4.1 h.", "PBE+D3 single point for the elastic constants (54 atoms, 7×7×7 k-mesh): 1.9 min on 16 vCPUs (AMD EPYC).", "Together these used 66 vCPU-hours."]}}